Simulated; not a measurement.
{"formula": "SrAu3", "space_group": "Pmmm", "property": "plasma frequency and Fermi velocity", "method": {"name": "r²SCAN", "program": "The DFT code and BoltzTraP2 26.3.1", "known_error": "In our tests on 28 metals, its plasma frequencies missed the measured ones by 13% in the median and were mostly too high, most of all in the magnets Fe and FeSn, at 1.7 and 2.6 times the measured."}, "notes": ["BoltzTraP2 interpolated the bands from 350 irreducible k-points. The sums over the Fermi surface are at 300 K, without spin–orbit coupling. The plasma frequency is Drude's, unscreened. All electrons are taken to have one mean free path λ, which isn't calculated. Correlations that make electrons heavier are left out."], "values": {"plasma_frequency_eV": 5.42, "rms_fermi_velocity_1e5_m_per_s": 10.8, "resistivity_times_mean_free_path_1e-16_ohm_m2": 18.6, "lowest_plasma_frequency_eV": 3.67, "highest_plasma_frequency_eV": 6.25, "resistivity_times_mean_free_path_along_best_axis_1e-16_ohm_m2": 13.7, "resistivity_times_mean_free_path_along_worst_axis_1e-16_ohm_m2": 38.5}, "structure": {"cell": {"a": 3.892, "b": 4.754, "c": 5.402}, "sites": [["Sr", "1a", 0, 0, 0], ["Au", "1d", 0.5, 0, 0.5], ["Au", "2t", 0.5, 0.5, 0.2466]], "relaxed_in": "r²SCAN", "starting_structure": "a calculated one from the Alexandria database"}, "ground_state": {"method": "r²SCAN", "program": "dft", "energy_above_hull_meV_per_atom": 54, "magnetic_order": "none"}, "notes_on_the_results": {"notes": ["The plasma frequency is 6.25 eV along b, 5.97 along c and 3.67 along a, with a root mean square of 5.42. On their own k-mesh, these sums have 0.24 states per eV and atom at the Fermi level.", "The resistivity times λ is 13.7 × 10⁻¹⁶ Ω m² along b, 16.1 along c and 38.5 along a, with a harmonic mean of 18.6.", "The remaining notes are on the crystal's structure and ground state.", "Another structure of this formula, one from Alexandria in space group Pnma, lies 24 meV per atom below the crystal."]}, "run_times": {"this_property": ["r²SCAN single point with band energies, 3 runs (4 atoms, 420 k-points): from 21 s (bands at 320 k-points) to 31 s (bands at 350 k-points) on 4 vCPUs (Intel Xeon), summing to 76 s.", "BoltzTraP2, band interpolation and Boltzmann transport, 2 runs (4 atoms, 3 bands): 9 s (140 irreducible k-points) and 10 s (350 irreducible k-points) on 4 vCPUs (AMD EPYC).", "Together these used 6.3 vCPU-minutes."]}}